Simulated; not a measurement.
{"formula": "La3Cu2Ga4", "space_group": "C2/m", "property": "plasma frequency and Fermi velocity", "method": {"name": "r²SCAN", "program": "The DFT code and BoltzTraP2 26.3.1", "known_error": "In our tests on 28 metals, its plasma frequencies missed the measured ones by 13% in the median and were mostly too high, most of all in the magnets Fe and FeSn, at 1.7 and 2.6 times the measured."}, "notes": ["BoltzTraP2 interpolated the bands from 2023 irreducible k-points. The sums over the Fermi surface are at 300 K, without spin–orbit coupling. The plasma frequency is Drude's, unscreened. All electrons are taken to have one mean free path λ, which isn't calculated. Correlations that make electrons heavier are left out."], "caution": "The crystal's structure or ground state is in some doubt; see the notes after the results.", "structure": {"cell": {"a": 10.945, "b": 4.457, "c": 8.649, "beta": 105.13}, "sites": [["La", "2a", 0, 0, 0], ["La", "4i", 0.3642, 0, 0.318], ["Cu", "4i", 0.3397, 0, 0.6746], ["Ga", "4i", 0.0977, 0, 0.4107], ["Ga", "4i", 0.2775, 0, 0.9316]], "relaxed_in": "r²SCAN", "starting_structure": "a calculated one from the Alexandria database"}, "values": {"plasma_frequency_eV": 2.7, "rms_fermi_velocity_1e5_m_per_s": 3.23, "resistivity_times_mean_free_path_1e-16_ohm_m2": 24.6, "lowest_plasma_frequency_eV": 1.83, "highest_plasma_frequency_eV": 3.38, "resistivity_times_mean_free_path_along_best_axis_1e-16_ohm_m2": 16.5, "resistivity_times_mean_free_path_along_worst_axis_1e-16_ohm_m2": 44.5}, "ground_state": {"method": "r²SCAN", "program": "dft", "energy_above_hull_meV_per_atom": 49, "magnetic_order": "none"}, "notes_on_the_results": {"notes": ["The plasma frequency is 3.38 eV along b, 2.65 at 20° from a and 1.83 at 20° from the normal to the ab plane, with a root mean square of 2.70. On their own k-mesh, these sums have 0.60 states per eV and atom at the Fermi level.", "The resistivity times λ is 16.5 × 10⁻¹⁶ Ω m² along b, 25.8 at 14° from a and 44.5 at 14° from the normal to the ab plane, with a harmonic mean of 24.6.", "The remaining notes are on the crystal's structure and ground state.", "Started from a learned potential's guess instead, DFT relaxes the crystal into another form, with space group C2/m and 22.36 Å³ per atom, which is 20 meV per atom lower.", "Another structure of this formula, one built by analogy with a form of Dy₃Cu₂Ga₄, in space group Cm, lies 20 meV per atom below the crystal."]}, "run_times": {"this_property": ["r²SCAN single point with band energies, 8 runs (9 atoms, 240 k-points): from 15 s (bands at 319 k-points) to 61 s (bands at 1,011 k-points) on 16 vCPUs (Intel Xeon), summing to 4.8 min.", "BoltzTraP2, band interpolation and Boltzmann transport, 4 runs (9 atoms, 6 bands): from 3 s (128 irreducible k-points) to 21 s (2,023 irreducible k-points) on 4 vCPUs (AMD EPYC), summing to 32 s.", "Together these used 79 vCPU-minutes."]}}